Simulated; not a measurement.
{"series": "Responses to fields and strains: GaN with 8 X on cation sites, in a cell of 48 formula units, as a film at 0% strain", "what_changes": "the element X", "about": "These values are gathered from the members' own records, and the series may have further members that aren't given here. A pair of members is compared in the methods that have both. The methods disagree on it if two put it in opposite orders, each by more than any stated margin, and it's otherwise too close to tell if one is within that margin. Signs are counted likewise. A percentage is null where the mean size is within the margin. Agreement between methods doesn't show that they're right.", "quantities": [{"quantity": "the wurtzite phase's static permittivity along c", "methods_and_checks": ["DFT, for one domain at 0 K, from structures that the learned potential PET-MAD proposed. Each functional has its own relaxations. Against measurements, the static permittivity of stress-free cells in r²SCAN+rVV10 had errors of +0 to +1% (2 values) in GaN."], "members": [{"member": "Sc", "r²SCAN+rVV10": 11.7, "r²SCAN": 11.78, "PBEsol": 12.37, "LDA": 11.94}, {"member": "B", "r²SCAN+rVV10": 11.84, "r²SCAN": 11.77, "PBEsol": 12.88, "LDA": 13.45}, {"member": "Y", "r²SCAN+rVV10": 12.55, "r²SCAN": 12.65, "PBEsol": 13.28, "LDA": 12.81}, {"member": "Gd", "r²SCAN+rVV10": 12.64, "r²SCAN": 12.74, "PBEsol": 13.36, "LDA": 12.9}, {"member": "La", "r²SCAN+rVV10": 14.41, "r²SCAN": 14.58, "PBEsol": 15.4, "LDA": 14.87}, {"member": "Lu", "r²SCAN+rVV10": 11.68, "r²SCAN": 11.76, "PBEsol": 12.34, "LDA": 11.88}, {"member": "In", "r²SCAN+rVV10": 11.2, "r²SCAN": 11.3, "PBEsol": 11.96, "LDA": 11.4}], "agreement": {"margin": 0.05, "all methods": {"on_each_member's_sign": {"agree": 7, "disagree": 0}, "on_each_pair's_order": {"agree": 16, "disagree": 2, "too_close_to_tell": 3}}, "r²SCAN against r²SCAN+rVV10": {"on_each_member's_sign": {"agree": 7, "disagree": 0}, "on_each_pair's_order": {"agree": 18, "disagree": 0, "too_close_to_tell": 3}, "mean_difference": 0.08, "mean_absolute_difference_as_percent_of_the_mean_size": 0.8, "mean_absolute_difference_in_changes_between_members_as_percent_of_their_mean_size": 6.3}, "PBEsol against r²SCAN+rVV10": {"on_each_member's_sign": {"agree": 7, "disagree": 0}, "on_each_pair's_order": {"agree": 20, "disagree": 0, "too_close_to_tell": 1}, "mean_difference": 0.796, "mean_absolute_difference_as_percent_of_the_mean_size": 6.5, "mean_absolute_difference_in_changes_between_members_as_percent_of_their_mean_size": 14.7}, "LDA against r²SCAN+rVV10": {"on_each_member's_sign": {"agree": 7, "disagree": 0}, "on_each_pair's_order": {"agree": 18, "disagree": 2, "too_close_to_tell": 1}, "mean_difference": 0.461, "mean_absolute_difference_as_percent_of_the_mean_size": 3.8, "mean_absolute_difference_in_changes_between_members_as_percent_of_their_mean_size": 38.5}}}, {"quantity": "the wurtzite phase's e33, in C/m²", "methods_and_checks": ["DFT, for one domain at 0 K, from structures that the learned potential PET-MAD proposed. Each functional has its own relaxations. This quantity wasn't checked against measurements in GaN."], "members": [{"member": "Sc", "r²SCAN+rVV10": 1.21, "r²SCAN": 1.13, "PBEsol": 1.16, "LDA": 1.24}, {"member": "B", "r²SCAN+rVV10": -0.02, "r²SCAN": 0.03, "PBEsol": -0.34, "LDA": -1.17}, {"member": "Y", "r²SCAN+rVV10": 1.36, "r²SCAN": 1.29, "PBEsol": 1.35, "LDA": 1.43}, {"member": "Gd", "r²SCAN+rVV10": 1.2, "r²SCAN": 1.14, "PBEsol": 1.2, "LDA": 1.27}, {"member": "La", "r²SCAN+rVV10": 0.92, "r²SCAN": 0.85, "PBEsol": 0.97, "LDA": 1.04}, {"member": "Lu", "r²SCAN+rVV10": 1.26, "r²SCAN": 1.19, "PBEsol": 1.21, "LDA": 1.28}, {"member": "In", "r²SCAN+rVV10": 0.89, "r²SCAN": 0.83, "PBEsol": 0.84, "LDA": 0.9}], "agreement": {"margin": 0.015, "all methods": {"on_each_member's_sign": {"agree": 6, "disagree": 1}, "on_each_pair's_order": {"agree": 19, "disagree": 0, "too_close_to_tell": 2}}, "r²SCAN against r²SCAN+rVV10": {"on_each_member's_sign": {"agree": 6, "disagree": 1}, "on_each_pair's_order": {"agree": 20, "disagree": 0, "too_close_to_tell": 1}, "mean_difference": -0.0514, "mean_absolute_difference_as_percent_of_the_mean_size": 6.7, "mean_absolute_difference_in_changes_between_members_as_percent_of_their_mean_size": 8.1}, "PBEsol against r²SCAN+rVV10": {"on_each_member's_sign": {"agree": 7, "disagree": 0}, "on_each_pair's_order": {"agree": 19, "disagree": 0, "too_close_to_tell": 2}, "mean_difference": -0.0614, "mean_absolute_difference_as_percent_of_the_mean_size": 7.7, "mean_absolute_difference_in_changes_between_members_as_percent_of_their_mean_size": 24.2}, "LDA against r²SCAN+rVV10": {"on_each_member's_sign": {"agree": 7, "disagree": 0}, "on_each_pair's_order": {"agree": 19, "disagree": 0, "too_close_to_tell": 2}, "mean_difference": -0.119, "mean_absolute_difference_as_percent_of_the_mean_size": 21.4, "mean_absolute_difference_in_changes_between_members_as_percent_of_their_mean_size": 77.0}}}, {"quantity": "the wurtzite phase's d33 with its plane clamped, in pm/V", "methods_and_checks": ["DFT, for one domain at 0 K, from structures that the learned potential PET-MAD proposed. Each functional has its own relaxations. This quantity wasn't checked against measurements in GaN."], "members": [{"member": "Sc", "r²SCAN+rVV10": 3.89, "r²SCAN": 3.67, "PBEsol": 3.94, "LDA": 3.98}, {"member": "B", "r²SCAN+rVV10": -0.06, "r²SCAN": 0.07, "PBEsol": -0.95, "LDA": -3.83}, {"member": "Y", "r²SCAN+rVV10": 4.8, "r²SCAN": 4.6, "PBEsol": 5.05, "LDA": 5.03}, {"member": "Gd", "r²SCAN+rVV10": 4.17, "r²SCAN": 3.97, "PBEsol": 4.43, "LDA": 4.41}, {"member": "La", "r²SCAN+rVV10": 3.17, "r²SCAN": 2.98, "PBEsol": 3.61, "LDA": 3.61}, {"member": "Lu", "r²SCAN+rVV10": 4.25, "r²SCAN": 4.03, "PBEsol": 4.32, "LDA": 4.29}, {"member": "In", "r²SCAN+rVV10": 2.47, "r²SCAN": 2.32, "PBEsol": 2.43, "LDA": 2.45}], "agreement": {"margin": 0.05, "all methods": {"on_each_member's_sign": {"agree": 6, "disagree": 1}, "on_each_pair's_order": {"agree": 20, "disagree": 1}}, "r²SCAN against r²SCAN+rVV10": {"on_each_member's_sign": {"agree": 6, "disagree": 1}, "on_each_pair's_order": {"agree": 21, "disagree": 0}, "mean_difference": -0.15, "mean_absolute_difference_as_percent_of_the_mean_size": 5.7, "mean_absolute_difference_in_changes_between_members_as_percent_of_their_mean_size": 6.3}, "PBEsol against r²SCAN+rVV10": {"on_each_member's_sign": {"agree": 7, "disagree": 0}, "on_each_pair's_order": {"agree": 20, "disagree": 1}, "mean_difference": 0.02, "mean_absolute_difference_as_percent_of_the_mean_size": 8.8, "mean_absolute_difference_in_changes_between_members_as_percent_of_their_mean_size": 25.0}, "LDA against r²SCAN+rVV10": {"on_each_member's_sign": {"agree": 7, "disagree": 0}, "on_each_pair's_order": {"agree": 20, "disagree": 1}, "mean_difference": -0.393, "mean_absolute_difference_as_percent_of_the_mean_size": 21.2, "mean_absolute_difference_in_changes_between_members_as_percent_of_their_mean_size": 69.7}}}, {"quantity": "the wurtzite phase's thickness coupling kt², in %", "methods_and_checks": ["DFT, for one domain at 0 K, from structures that the learned potential PET-MAD proposed. Each functional has its own relaxations. This quantity wasn't checked against measurements in GaN."], "members": [{"member": "Sc", "r²SCAN+rVV10": 4.3, "r²SCAN": 3.8, "PBEsol": 4.0, "LDA": 4.5}, {"member": "B", "r²SCAN+rVV10": 0.0, "r²SCAN": 0.0, "PBEsol": 0.3, "LDA": 3.6}, {"member": "Y", "r²SCAN+rVV10": 5.5, "r²SCAN": 5.0, "PBEsol": 5.5, "LDA": 5.9}, {"member": "Gd", "r²SCAN+rVV10": 4.3, "r²SCAN": 3.8, "PBEsol": 4.3, "LDA": 4.7}, {"member": "La", "r²SCAN+rVV10": 2.2, "r²SCAN": 1.9, "PBEsol": 2.5, "LDA": 2.8}, {"member": "Lu", "r²SCAN+rVV10": 4.9, "r²SCAN": 4.4, "PBEsol": 4.6, "LDA": 5.0}, {"member": "In", "r²SCAN+rVV10": 2.2, "r²SCAN": 1.9, "PBEsol": 1.9, "LDA": 2.1}], "agreement": {"margin": 0.15, "all methods": {"on_each_member's_sign": {"agree": 6, "disagree": 0, "too_close_to_tell": 1}, "on_each_pair's_order": {"agree": 17, "disagree": 2, "too_close_to_tell": 2}}, "r²SCAN against r²SCAN+rVV10": {"on_each_member's_sign": {"agree": 6, "disagree": 0, "too_close_to_tell": 1}, "on_each_pair's_order": {"agree": 19, "disagree": 0, "too_close_to_tell": 2}, "mean_difference": -0.371, "mean_absolute_difference_as_percent_of_the_mean_size": 11.1, "mean_absolute_difference_in_changes_between_members_as_percent_of_their_mean_size": 8.7}, "PBEsol against r²SCAN+rVV10": {"on_each_member's_sign": {"agree": 6, "disagree": 0, "too_close_to_tell": 1}, "on_each_pair's_order": {"agree": 19, "disagree": 0, "too_close_to_tell": 2}, "mean_difference": -0.0429, "mean_absolute_difference_as_percent_of_the_mean_size": 6.4, "mean_absolute_difference_in_changes_between_members_as_percent_of_their_mean_size": 13.8}, "LDA against r²SCAN+rVV10": {"on_each_member's_sign": {"agree": 6, "disagree": 0, "too_close_to_tell": 1}, "on_each_pair's_order": {"agree": 17, "disagree": 2, "too_close_to_tell": 2}, "mean_difference": 0.743, "mean_absolute_difference_as_percent_of_the_mean_size": 23.1, "mean_absolute_difference_in_changes_between_members_as_percent_of_their_mean_size": 51.3}}}, {"quantity": "the wurtzite phase's C33, in GPa", "methods_and_checks": ["DFT, for one domain at 0 K, from structures that the learned potential PET-MAD proposed. Each functional has its own relaxations. Against measurements, the stiffness of stress-free cells in r²SCAN+rVV10 had errors of −2 to +5% (5 values) in GaN."], "members": [{"member": "Sc", "r²SCAN+rVV10": 310.0, "r²SCAN": 309.0, "PBEsol": 294.0, "LDA": 312.0}, {"member": "B", "r²SCAN+rVV10": 396.0, "r²SCAN": 399.0, "PBEsol": 354.0, "LDA": 305.0}, {"member": "Y", "r²SCAN+rVV10": 283.0, "r²SCAN": 281.0, "PBEsol": 267.0, "LDA": 284.0}, {"member": "Gd", "r²SCAN+rVV10": 289.0, "r²SCAN": 286.0, "PBEsol": 271.0, "LDA": 289.0}, {"member": "La", "r²SCAN+rVV10": 289.0, "r²SCAN": 285.0, "PBEsol": 269.0, "LDA": 287.0}, {"member": "Lu", "r²SCAN+rVV10": 296.0, "r²SCAN": 294.0, "PBEsol": 280.0, "LDA": 298.0}, {"member": "In", "r²SCAN+rVV10": 362.0, "r²SCAN": 358.0, "PBEsol": 344.0, "LDA": 369.0}], "agreement": {"margin": 1.5, "all methods": {"on_each_member's_sign": {"agree": 7, "disagree": 0}, "on_each_pair's_order": {"agree": 18, "disagree": 2, "too_close_to_tell": 1}}, "r²SCAN against r²SCAN+rVV10": {"on_each_member's_sign": {"agree": 7, "disagree": 0}, "on_each_pair's_order": {"agree": 20, "disagree": 0, "too_close_to_tell": 1}, "mean_difference": -1.86, "mean_absolute_difference_as_percent_of_the_mean_size": 0.9, "mean_absolute_difference_in_changes_between_members_as_percent_of_their_mean_size": 5.5}, "PBEsol against r²SCAN+rVV10": {"on_each_member's_sign": {"agree": 7, "disagree": 0}, "on_each_pair's_order": {"agree": 20, "disagree": 0, "too_close_to_tell": 1}, "mean_difference": -20.9, "mean_absolute_difference_as_percent_of_the_mean_size": 6.6, "mean_absolute_difference_in_changes_between_members_as_percent_of_their_mean_size": 17.4}, "LDA against r²SCAN+rVV10": {"on_each_member's_sign": {"agree": 7, "disagree": 0}, "on_each_pair's_order": {"agree": 18, "disagree": 2, "too_close_to_tell": 1}, "mean_difference": -11.6, "mean_absolute_difference_as_percent_of_the_mean_size": 4.7, "mean_absolute_difference_in_changes_between_members_as_percent_of_their_mean_size": 60.1}}}]}